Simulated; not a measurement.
{"formula": "Li2ThGeSe4", "space_group": "P2/m", "property": "spin–orbit splittings at the band edges", "method": {"name": "r²SCAN with spin–orbit coupling", "program": "dft", "known_error": "In our tests on 11 semiconductors with no atom heavier than tellurium, r²SCAN's split-off energies were typically 5% under the measured ones (in Carrier and Wei, arXiv:cond-mat/0403409), while its gaps are usually too narrow, and its spin splittings have had only one test against measurement (Sakano et al., arXiv:1205.3005)."}, "notes": ["The bands, and so the gap, were made self-consistent with spin–orbit coupling, with no atom moved.", "The crystal has an inversion, which with time reversal keeps every level twofold, so no band's spins are split.", "Coordinates of k are in the reciprocal axes of the conventional cell.", "The remaining notes are on the crystal's structure and ground state.", "The gap in r²SCAN is typically 20 to 30% too narrow, by our tests."], "values": {"r²SCAN_gap_without_the_coupling_eV": 1.34, "r²SCAN_gap_with_the_coupling_eV": 1.32, "valence_top_at": "zone-boundary point k = (0, 0.5, 0)", "conduction_bottom_at": "Γ", "valence_spin_splitting_meV": 0, "valence_spin_splitting_coefficient_α_eV_Å": 0, "conduction_spin_splitting_meV": 0, "conduction_spin_splitting_coefficient_α_eV_Å": 0}, "structure": {"cell": {"a": 6.823, "b": 4.155, "c": 7.099, "beta": 109.51}, "sites": [["Li", "1a", 0, 0, 0], ["Li", "1f", 0, 0.5, 0.5], ["Th", "1e", 0.5, 0.5, 0], ["Ge", "1g", 0.5, 0, 0.5], ["Se", "2m", 0.2451, 0, 0.745], ["Se", "2n", 0.2513, 0.5, 0.2553]], "relaxed_in": "r²SCAN", "starting_structure": "a calculated one from the Alexandria database"}, "ground_state": {"method": "r²SCAN", "program": "dft", "energy_above_hull_meV_per_atom": 76, "magnetic_order": "none"}, "notes_on_the_results": {"notes": ["Without the coupling, neither edge is a threefold level that lies clear of the other bands, so no split-off energy is given."]}, "run_times": {"this_property": ["r²SCAN+SOC single point with band energies (8 atoms, 54 k-points, with a search for the band edges over many further k-points): 12 s on 16 vCPUs (Intel Xeon)."]}}